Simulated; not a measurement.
{"formula": "SrPtRuO6", "space_group": "P312", "property": "magnetic ground state among collinear orders", "method": {"name": "r²SCAN", "program": "dft", "known_error": "On oxides and halides that come out as metals without a U in our tests, it told rightly whether a magnet has a net moment or is an antiferromagnet in 25 of 44, and gave moments to 32 of 38 that have no magnetic order. Its competing phases and elements may have used one too. Put on one zero, their energies agreed within 0.13 meV per atom in nine of ten, but about one magnetic run in fifty ended in another state."}, "notes": ["The moments are spins alone, and a site's is that within a sphere whose radius is about 0.4 of its atom's shortest bond. That holds only a third to three quarters of a 4d or 5d ion's spin.", "The values with spin–orbit coupling rest on a further run, with no atom moved and the spins started along c. All the others leave it out.", "The polarisation is averaged over about 0.1 eV.", "Without a U, r²SCAN can turn an insulating oxide or halide with moments into a metal.", "The magnetic orders were compared without spin–orbit coupling, which is strong on Ru, and can change which is lowest.", "r²SCAN can give a metal moments that are too large, or that the real one lacks, and can choose the wrong order."], "caution": "Some of these results are doubtful; see the notes after them.", "values": {"magnetic_order": "ferromagnetic", "kind_of_order_is_decided_in_this_method": true, "net_moment_μB_per_formula_unit": 2.0, "magnetisation_T": 0.19, "site_moments_μB": {"Pt": -0.07, "Ru": 1.18, "O": 0.07}, "spin_polarisation_at_fermi_level_percent": 100, "whole_band_gap_of_the_insulating_spin_eV": 0.87, "with_spin_orbit": {"sizes_of_spin_moments_μB": {"Ru": 1.2}, "net_spin_moment_μB_per_formula_unit": 2.04}, "without_it_on_the_same_k_points": {"sizes_of_spin_moments_μB": {"Ru": 1.18}, "net_spin_moment_μB_per_formula_unit": 2.0}, "list_of_orders": [{"order": "parallel spins", "energy_meV_per_magnetic_atom": 0}, {"order": "spins opposed in none of the Ru–Ru pairs at 5.24 Å and all at 5.27 Å", "energy_meV_per_magnetic_atom": 6.5}, {"order": "spins opposed in 1/3 of the Ru–Ru pairs at 5.24 Å and none at 5.27 Å", "energy_meV_per_magnetic_atom": 21}, {"order": "spins opposed in 2/3 of the Ru–Ru pairs at 5.24 Å and half at 5.27 Å", "energy_meV_per_magnetic_atom": 27}]}, "structure": {"cell": {"a": 5.238, "c": 5.268}, "sites": [["Sr", "1a", 0, 0, 0], ["Pt", "1d", "1/3", "2/3", 0.5], ["Ru", "1f", "2/3", "1/3", 0.5], ["O", "6l", 0.381, 0.0072, 0.2985]], "relaxed_in": "r²SCAN", "starting_structure": "a calculated one from the Alexandria database"}, "ground_state": {"method": "r²SCAN", "program": "dft", "energy_above_hull_meV_per_atom": 34}, "notes_on_the_results": {"notes": ["By their coarse meshes of k-points, the list's energies can be several meV off.", "No state is clearly lower than this one, of those found from 15 collinear starts. The list's distances and energies, per Ru, are from rougher runs with fewer k-points, on the structure relaxed from parallel spins. With the full k-points, and relaxed only where that promised a gain, the best other state lies 8.0 meV per Ru higher. The list leaves out further states, from +32 up.", "The Ru ions lie on a symmetry axis and, by a rough count from the net moment, may have their d level partly filled. Uniform strains that split it led to no clearly lower state, but no run started from a Jahn–Teller distortion that alternates from ion to ion. So r²SCAN could have missed a gap that needs such a distortion, or an order of the orbitals or charges.", "It is a half-metal, with its gap in the minority spin."]}}